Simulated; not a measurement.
{"case": "Na as an interstitial at the interface of Ge on Si(111)", "method": "The results below are calculated by density functional theory, and not measured. Each follows the name of its functional. The learned potential PET-MAD relaxed 116 starting structures. From its lowest, the roomiest holes and displacements of the best, r²SCAN in our DFT code (PAW, 500 eV, Gaussian smearing of 0.1 eV) relaxed 28 to 0.02 eV/Å on a shifted 3×3 k-mesh, and gave the listed sites' values on 9×9. The cell keeps the clean superlattice's size. HSE06, also in our DFT code, ran on the whole cell at r²SCAN's structures. Its value is its difference from r²SCAN on 3×3, added to r²SCAN's. Taking that on 2×2 instead moves the energies and shifts that are given by up to 0.01 eV. For 4 of HSE06's sites our DFT code warned that a state with a gap or unpaired electrons might lie lower, which wasn't pursued. Band edges are the bulk crystal's in the same functional, placed in the cell by the potential at its atoms. A site has spin only where a moment is given. Nothing has spin–orbit coupling.", "check_against_measurements": "Eight partition energies, of B, P and As between Si or Ge and SiGe and of Be and Zn at junctions on GaAs and InP, were compared with values worked out from measured concentrations, after scaling to the measured alloy where that differed. r²SCAN had the preferred side right in all eight and missed them by 0.05 eV (root mean square), and HSE06 by 0.07 eV, against 0.12 eV for guessing no preference. Arsenic was tested only against Ge, and the values on Si are means over two ordered alloys, of which that with 25% Ge gave P no preference. No measurement tested the segregation energies to the interface itself, the shifts, the offsets, any interstitial, any other dopant or host, or any other sort of junction.", "numerical_checks": "In 13 cases at such junctions, r²SCAN single points in VASP came within 0.02 eV of our DFT code's for one segregation energy each and any shift, and a finer k-mesh moved those by up to 0.02 eV. A longer search found no lower site for that energy. In eight more, with Li, Na, Cu, Br, Tl, Pb, Sc and Cd, r²SCAN in VASP came within 0.03 eV.", "limits": "This is one ordered interface at 0 K, with one dopant atom in each cell. It has no steps, dislocations, vacancies, clusters or second phases, which can dominate a real sample, and nothing tests whether so much of the dopant would dissolve.", "interface": "Calculated figures here are r²SCAN's, unless another method is named. The cell is a coherent (111) superlattice of 28 Å of Si and 30 Å of Ge, in the diamond structure, at r²SCAN's lattice constant of Si (a = 5.444 Å). The Ge is compressed by 4.1% in the plane. The interfaces lie between bilayers. In r²SCAN the clean cell has a gap of only 0.11 eV on a k-mesh through Γ, so a small shift of the bands can move charge between the layers. The atoms and the period were relaxed in r²SCAN from the ideal lattice's sites. No intermixed or stepped interface was tried, and there are no dislocations.", "definitions": "The segregation energy is that of the cell with Na on the lowest site found at the interface, less that with it on the lowest found in one side's interior, both as an interstitial. It is negative where the dopant prefers the interface, which reaches from about 3.2 Å under the boundary to 3.3 Å over it. The boundary is the height at which Si, below, meets Ge. The energies in sites count from that lowest site at the interface. Every cell is neutral and has one dopant, so in an interior too the dopants form a sheet. Its carriers can pass to the other side, 1 to 2 nm away, so that reference isn't a bulk crystal's at a set Fermi level. The shift is the rise that the dopant gives to the bands of Ge against those of Si, from the electrostatic potential at each side's deep atoms, followed along its slope to the boundary. Only one of the cell's two interfaces is doped. An offset is the edge of Ge less that of Si. Na was also tried in place of Ge or Si, with DFT only where the potential put that near the lowest. Sites that replace different atoms are compared at the chemical potentials that the crystals Si and Ge set.", "warnings": ["There is no value at a lower density, so how far the results are from a lone dopant's is untested."], "dopant_density_in_1e14_per_cm2": 1.95, "segregation_energy_eV": {"from the interior of Si": {"r2SCAN": -0.22, "HSE06": -0.2}, "from the interior of Ge": {"r2SCAN": -0.06, "HSE06": -0.06}}, "band_offset_shift_eV": {"r2SCAN": null, "HSE06": null}, "lowest_site_at_the_interface": {"relaxed_in": "r2SCAN", "place": "the interface", "sort": "as an interstitial", "height_over_the_boundary_A": 3.0, "neighbours": "10 Ge at 2.54 to 2.90 Å"}, "partition_energy_eV": {"inside Ge less inside Si": {"r2SCAN": -0.16, "HSE06": -0.14}}, "band_offsets_eV": {"r2SCAN": {"clean": {"valence": 0.84, "conduction": 0.27}}, "HSE06": {"clean": {"valence": 0.95, "conduction": 0.35}}}, "sites": [{"relaxed_in": "r2SCAN", "place": "the interior of Si", "sort": "as an interstitial", "height_over_the_boundary_A": -15.4, "neighbours": "10 Si at 2.49 to 2.80 Å", "counts_as_the_interface": false, "energy_eV": {"r2SCAN": 0.22, "HSE06": 0.2}}, {"relaxed_in": "r2SCAN", "place": "the interface", "sort": "as an interstitial", "height_over_the_boundary_A": -0.3, "neighbours": "6 Si at 2.52 to 2.84 Å and 4 Ge at 2.56 to 2.75 Å", "counts_as_the_interface": true, "energy_eV": {"r2SCAN": 0.13}, "band_offset_shift_eV": {"r2SCAN": null}}, {"relaxed_in": "r2SCAN", "place": "the interface", "sort": "as an interstitial", "height_over_the_boundary_A": 0.4, "neighbours": "6 Ge at 2.51 to 2.85 Å and 4 Si at 2.53 to 2.79 Å", "counts_as_the_interface": true, "energy_eV": {"r2SCAN": 0.17}, "band_offset_shift_eV": {"r2SCAN": null}}, {"relaxed_in": "r2SCAN", "place": "the interface", "sort": "as an interstitial", "height_over_the_boundary_A": 3.0, "neighbours": "10 Ge at 2.54 to 2.90 Å", "counts_as_the_interface": true, "energy_eV": {"r2SCAN": 0.0, "HSE06": 0.0}, "band_offset_shift_eV": {"r2SCAN": null, "HSE06": null}}, {"relaxed_in": "r2SCAN", "place": "the interface", "sort": "as an interstitial", "height_over_the_boundary_A": 3.6, "neighbours": "10 Ge at 2.54 to 2.91 Å", "counts_as_the_interface": true, "energy_eV": {"r2SCAN": 0.0, "HSE06": 0.0}, "band_offset_shift_eV": {"r2SCAN": null, "HSE06": null}}, {"relaxed_in": "r2SCAN", "place": "the interior of Ge", "sort": "as an interstitial", "height_over_the_boundary_A": 13.0, "neighbours": "10 Ge at 2.54 to 2.91 Å", "counts_as_the_interface": false, "energy_eV": {"r2SCAN": 0.06, "HSE06": 0.06}}, {"relaxed_in": "r2SCAN", "place": "the interior of Ge", "sort": "as an interstitial", "height_over_the_boundary_A": 13.5, "neighbours": "10 Ge at 2.54 to 2.91 Å", "counts_as_the_interface": false, "energy_eV": {"r2SCAN": 0.06}}], "change_in_an_electrons_potential_energy": {"about": "In r²SCAN, with the dopant on that lowest site: the median over the other atoms in slices of 4 Å, against the deep atoms of Si.", "height_over_the_boundary_A": [-27, -22, -17, -14, -10, -6, -2, 2, 6, 10, 14, 18, 22, 26, 29], "eV": [-0.08, -0.03, 0.01, 0.02, 0.01, -0.1, -0.3, -0.59, -0.51, -0.39, -0.28, -0.22, -0.18, -0.14, -0.11]}, "why_null": ["For r²SCAN's shift, HSE06's shift and a shift in sites: the doped cell has a partly filled band or bent bands, so that the shift depends on where it's read."], "structures": {"about": "Cartesian positions in Å, both relaxed in r²SCAN. The doped one has the lowest site at the interface, and began from PET-MAD's relaxed structure. Atoms count from 1.", "cell": [[7.6995, 0.0, 0.0], [-3.8497, 6.668, 0.0], [0.0, 0.0, 58.1917]], "boundary_z": 27.82, "clean": ["Si 0.001 -0.001 0.702", "Si -1.924 3.333 0.703", "Si 3.851 0.000 0.702", "Si 1.926 3.333 0.702", "Si 0.001 2.222 1.483", "Si -1.924 5.556 1.483", "Si 3.851 2.222 1.483", "Si 1.926 5.556 1.483", "Si 0.001 2.222 3.841", "Si -1.924 5.556 3.841", "Si 3.850 2.222 3.841", "Si 1.925 5.556 3.841", "Si 1.926 1.111 4.627", "Si 0.001 4.445 4.627", "Si 5.775 1.111 4.627", "Si 3.850 4.445 4.627", "Si 1.925 1.111 6.984", "Si 0.000 4.445 6.984", "Si 5.774 1.111 6.983", "Si 3.850 4.445 6.983", "Si 0.000 0.000 7.769", "Si -1.925 3.334 7.769", "Si 3.850 0.000 7.769", "Si 1.925 3.334 7.769", "Si -0.001 0.000 10.125", "Si -1.926 3.334 10.125", "Si 3.849 0.000 10.125", "Si 1.924 3.334 10.125", "Si 0.000 2.223 10.910", "Si -1.925 5.557 10.911", "Si 3.849 2.223 10.911", "Si 1.924 5.557 10.911", "Si -0.001 2.223 13.267", "Si -1.926 5.557 13.267", "Si 3.848 2.223 13.267", "Si 1.924 5.557 13.267", "Si 1.924 1.112 14.052", "Si -0.001 4.446 14.052", "Si 5.774 1.112 14.052", "Si 3.849 4.446 14.052", "Si 1.923 1.112 16.409", "Si -0.002 4.446 16.409", "Si 5.773 1.112 16.409", "Si 3.848 4.446 16.409", "Si -0.001 0.001 17.194", "Si -1.926 3.335 17.194", "Si 3.848 0.001 17.194", "Si 1.923 3.335 17.194", "Si -0.002 0.001 19.551", "Si -1.927 3.335 19.551", "Si 3.848 0.001 19.551", "Si 1.923 3.335 19.551", "Si -0.002 2.224 20.336", "Si -1.927 5.558 20.336", "Si 3.848 2.224 20.336", "Si 1.923 5.558 20.336", "Si -0.003 2.224 22.693", "Si -1.928 5.558 22.693", "Si 3.847 2.224 22.693", "Si 1.922 5.558 22.693", "Si 1.922 1.113 23.478", "Si -0.002 4.447 23.478", "Si 5.772 1.113 23.478", "Si 3.847 4.447 23.478", "Si 1.922 1.113 25.837", "Si -0.003 4.447 25.837", "Si 5.772 1.113 25.837", "Si 3.847 4.447 25.837", "Si -0.003 0.001 26.617", "Si -1.927 3.335 26.617", "Si 3.847 0.002 26.617", "Si 1.922 3.335 26.617", "Ge -0.003 0.001 29.015", "Ge -1.927 3.336 29.015", "Ge 3.847 0.002 29.015", "Ge 1.922 3.335 29.015", "Ge -0.002 2.224 29.899", "Ge -1.927 5.558 29.899", "Ge 3.847 2.224 29.899", "Ge 1.922 5.558 29.899", "Ge -0.003 2.223 32.340", "Ge -1.928 5.557 32.340", "Ge 3.847 2.224 32.340", "Ge 1.922 5.558 32.340", "Ge 1.923 1.112 33.221", "Ge -0.002 4.446 33.221", "Ge 5.772 1.112 33.221", "Ge 3.847 4.446 33.221", "Ge 1.923 1.112 35.664", "Ge -0.002 4.446 35.665", "Ge 5.772 1.112 35.664", "Ge 3.847 4.446 35.664", "Ge -0.002 0.001 36.546", "Ge -1.927 3.335 36.546", "Ge 3.848 0.001 36.546", "Ge 1.923 3.334 36.546", "Ge -0.002 0.001 38.989", "Ge -1.926 3.334 38.990", "Ge 3.848 0.000 38.990", "Ge 1.924 3.334 38.990", "Ge -0.001 2.223 39.871", "Ge -1.926 5.557 39.871", "Ge 3.849 2.223 39.871", "Ge 1.924 5.557 39.871", "Ge -0.001 2.222 42.315", "Ge -1.926 5.557 42.315", "Ge 3.849 2.223 42.315", "Ge 1.924 5.556 42.315", "Ge 1.925 1.111 43.196", "Ge -0.001 4.445 43.196", "Ge 5.774 1.111 43.196", "Ge 3.849 4.445 43.196", "Ge 1.925 1.111 45.640", "Ge 0.000 4.445 45.640", "Ge 5.775 1.111 45.640", "Ge 3.850 4.445 45.640", "Ge 0.000 -0.001 46.521", "Ge -1.925 3.333 46.522", "Ge 3.850 -0.001 46.521", "Ge 1.925 3.334 46.522", "Ge 0.001 -0.001 48.965", "Ge -1.924 3.333 48.965", "Ge 3.850 -0.001 48.965", "Ge 1.925 3.333 48.965", "Ge 0.001 2.222 49.847", "Ge -1.924 5.556 49.847", "Ge 3.851 2.221 49.847", "Ge 1.926 5.556 49.847", "Ge 0.001 2.222 52.290", "Ge -1.924 5.556 52.290", "Ge 3.850 2.222 52.290", "Ge 1.926 5.556 52.290", "Ge 1.926 1.110 53.171", "Ge 0.001 4.444 53.171", "Ge 5.776 1.111 53.171", "Ge 3.851 4.444 53.171", "Ge 1.926 1.111 55.612", "Ge 0.001 4.445 55.612", "Ge 5.775 1.111 55.612", "Ge 3.851 4.445 55.612", "Ge 0.001 -0.001 56.497", "Ge -1.924 3.333 56.497", "Ge 3.851 -0.001 56.497", "Ge 1.926 3.333 56.497"], "doped": ["Si -0.003 0.001 0.682", "Si -1.928 3.335 0.683", "Si 3.846 0.001 0.683", "Si 1.921 3.335 0.683", "Si -0.003 2.223 1.457", "Si -1.928 5.557 1.457", "Si 3.846 2.224 1.457", "Si 1.922 5.558 1.457", "Si -0.003 2.224 3.811", "Si -1.928 5.558 3.811", "Si 3.846 2.224 3.811", "Si 1.921 5.558 3.811", "Si 1.922 1.112 4.590", "Si -0.003 4.446 4.590", "Si 5.772 1.112 4.590", "Si 3.847 4.446 4.590", "Si 1.922 1.113 6.942", "Si -0.003 4.446 6.943", "Si 5.771 1.113 6.942", "Si 3.846 4.447 6.942", "Si -0.003 0.001 7.721", "Si -1.928 3.335 7.722", "Si 3.847 0.001 7.722", "Si 1.922 3.335 7.722", "Si -0.003 0.001 10.073", "Si -1.928 3.335 10.074", "Si 3.847 0.002 10.074", "Si 1.922 3.335 10.074", "Si -0.002 2.223 10.853", "Si -1.927 5.558 10.853", "Si 3.847 2.224 10.855", "Si 1.923 5.558 10.853", "Si -0.003 2.223 13.205", "Si -1.928 5.558 13.205", "Si 3.847 2.224 13.207", "Si 1.923 5.558 13.205", "Si 1.922 1.112 13.986", "Si -0.002 4.446 13.982", "Si 5.773 1.112 13.987", "Si 3.848 4.447 13.986", "Si 1.923 1.111 16.339", "Si -0.001 4.445 16.332", "Si 5.773 1.111 16.339", "Si 3.848 4.447 16.339", "Si -0.001 0.000 17.122", "Si -1.924 3.335 17.115", "Si 3.849 -0.002 17.115", "Si 1.922 3.335 17.115", "Si -0.001 0.000 19.476", "Si -1.923 3.335 19.466", "Si 3.849 -0.004 19.467", "Si 1.922 3.334 19.467", "Si 0.000 2.223 20.252", "Si -1.924 5.555 20.253", "Si 3.851 2.221 20.231", "Si 1.924 5.554 20.252", "Si 0.002 2.224 22.606", "Si -1.920 5.553 22.607", "Si 3.853 2.219 22.577", "Si 1.926 5.552 22.606", "Si 1.937 1.113 23.367", "Si 0.004 4.443 23.393", "Si 5.772 1.111 23.368", "Si 3.855 4.431 23.368", "Si 1.952 1.120 25.720", "Si 0.006 4.442 25.753", "Si 5.761 1.118 25.721", "Si 3.855 4.415 25.722", "Si 0.010 -0.007 26.393", "Si -1.914 3.327 26.529", "Si 3.858 -0.006 26.529", "Si 1.930 3.330 26.530", "Ge 0.009 -0.008 28.755", "Ge -1.929 3.317 28.930", "Ge 3.860 0.010 28.931", "Ge 1.952 3.315 28.931", "Ge 0.013 2.092 29.808", "Ge -2.019 5.608 29.808", "Ge 3.863 2.214 29.865", "Ge 2.041 5.606 29.805", "Ge 0.011 2.170 32.375", "Ge -1.954 5.573 32.373", "Ge 3.863 2.218 32.314", "Ge 1.973 5.573 32.372", "Ge 1.959 1.116 33.261", "Ge 0.011 4.437 33.365", "Ge 5.765 1.116 33.261", "Ge 3.860 4.417 33.262", "Ge 1.930 1.109 35.701", "Ge 0.004 4.443 35.784", "Ge 5.780 1.106 35.702", "Ge 3.854 4.440 35.702", "Ge 0.006 -0.005 36.578", "Ge -1.936 3.319 36.603", "Ge 3.855 0.015 36.606", "Ge 1.946 3.320 36.605", "Ge 0.002 -0.002 39.022", "Ge -1.930 3.329 39.043", "Ge 3.851 0.005 39.045", "Ge 1.929 3.330 39.044", "Ge 0.001 2.217 39.909", "Ge -1.926 5.555 39.909", "Ge 3.850 2.221 39.932", "Ge 1.929 5.556 39.909", "Ge -0.001 2.219 42.349", "Ge -1.926 5.556 42.349", "Ge 3.848 2.222 42.365", "Ge 1.926 5.557 42.349", "Ge 1.922 1.108 43.231", "Ge 0.000 4.443 43.222", "Ge 5.776 1.109 43.232", "Ge 3.850 4.447 43.231", "Ge 1.920 1.110 45.668", "Ge -0.002 4.445 45.661", "Ge 5.772 1.111 45.669", "Ge 3.847 4.448 45.668", "Ge -0.003 0.000 46.547", "Ge -1.927 3.335 46.540", "Ge 3.847 -0.001 46.541", "Ge 1.922 3.334 46.541", "Ge -0.004 0.000 48.983", "Ge -1.928 3.335 48.979", "Ge 3.846 -0.001 48.979", "Ge 1.921 3.334 48.979", "Ge -0.003 2.223 49.856", "Ge -1.927 5.556 49.856", "Ge 3.847 2.223 49.853", "Ge 1.921 5.556 49.856", "Ge -0.004 2.224 52.293", "Ge -1.929 5.557 52.293", "Ge 3.846 2.223 52.291", "Ge 1.920 5.557 52.293", "Ge 1.922 1.112 53.167", "Ge -0.004 4.446 53.169", "Ge 5.771 1.112 53.168", "Ge 3.846 4.445 53.168", "Ge 1.921 1.113 55.603", "Ge -0.004 4.446 55.604", "Ge 5.770 1.112 55.603", "Ge 3.846 4.446 55.603", "Ge -0.004 0.001 56.482", "Ge -1.929 3.335 56.482", "Ge 3.846 0.001 56.482", "Ge 1.921 3.335 56.482", "Na 0.011 4.436 30.778"]}, "run_times": ["r²SCAN relaxation in our DFT code, 29 runs (144 to 145 atoms): 101 to 638 s each on 16 vCPUs (AMD EPYC, Intel Xeon).", "search of the dopant's sites with the learned potential PET-MAD (144 atoms): 438 s on 16 vCPUs (AMD EPYC).", "r²SCAN single point in our DFT code, 18 runs (2 to 145 atoms): 4 to 432 s each on 16 vCPUs (AMD EPYC, Intel Xeon).", "r²SCAN single point in our DFT code, 8 runs (144 to 145 atoms): 242 to 365 s each on 32 vCPUs (AMD EPYC, Intel Xeon).", "HSE06 single point in our DFT code (144 atoms): 297 s on 60 vCPUs (Intel Xeon).", "HSE06 single point in our DFT code, 4 runs (145 atoms): 187 to 226 s each on 32 vCPUs (AMD EPYC).", "HSE06 single point in our DFT code, 5 runs (144 to 145 atoms): 142 to 199 s each on 16 vCPUs (AMD EPYC).", "r²SCAN band edges of a bulk crystal in our DFT code, 4 runs (2 atoms): 3 to 5 s each on 16 vCPUs (AMD EPYC).", "HSE06 band edges of a bulk crystal in our DFT code, 2 runs (2 atoms): 6 to 8 s each on 16 vCPUs (AMD EPYC)."]}